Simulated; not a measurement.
{"step": "TaBr5* → TaBr4* + Br*", "covered_by": "Br*, 10 in the cell, or 7.2 a nm²", "face": "Al₃Ta(110)", "about": "Part of a network of reactions for the thermal atomic layer deposition of Al3Ta on itself. The slab was cut from the crystal at rev-vdW-DF2's lattice (a = 3.846, c = 8.550 Å), and is 8.1 Å thick, with its lowest 57% of atoms held and Al outermost. In rev-vdW-DF2 it had the lowest surface energy of 23 endings of 9 low-index faces that aren't polar, each in its smallest cell, at chemical potentials midway between those of the film's equilibria with its two neighbouring solids. In rev-vdW-DF2's tests of this slab with Cl, CO and an adatom, a finer k-mesh than the energies' moved an energy of adsorption by up to 0.01 eV (0.7%), a wider cell (where the site was the same) by 0.01 eV (0.6%), and more held layers by 0.04 eV (2.3%), where the percentages are of those energies' mean size.", "method": "Plane-wave PAW DFT in our DFT code. rev-vdW-DF2 made the structures and vibrations, from starts that learned potentials proposed, and r²SCAN+rVV10, optB88-vdW and RPBE are single points on those structures. optB88-vdW is close kin to rev-vdW-DF2, so their agreement shows little. RPBE has no dispersion, so it binds large fragments too weakly, to the slab and to each other. A star marks what is adsorbed. Energies are electronic, with no zero-point energy unless they say so. PET-MAD ran with D3 dispersion. The slab is Al66Ta18, with its lowest 48 atoms held, in a cell of 1.40 nm² by 30 Å, with a dipole correction. Its k-mesh is 2×2 shifted for structures and 3×3 for energies, which are extrapolated from a Gaussian smearing of 0.2 eV. Each energy had a search for lower electronic states. rev-vdW-DF2's also tested for a magnet, and the other methods have spin only where it found one. In a bond or a structure the slab's atoms are marked (s) and the layer's (l), and z is from the slab's highest atom under the layer alone. Atoms count as bonded within 1.22 times the sum of their covalent radii plus 0.1 Å, and hollows of different stacking aren't told apart. Wavenumbers are with the slab held still, so by the reduced mass the stretch of a bond to one of its atoms is too low, by up to about half where that atom is much the lighter. The layer is held still too, so the stretch of a heavy atom's bond to one of its light atoms can be several times too low. The layer's copies are spectators, and whatever the equation names is added to them. Every structure has that same count, which stay whole on the slab but are arranged anew, and its energy is taken against the layer alone, as its own search arranged it, which needn't be the lowest way. What is added can squeeze the spectators into the rest of a small cell, which can cost more than on a wide face at this coverage. Only a metal atom that is added, bare or in a complex, may bond to spectators, and not if one of its ligands is their like. Any other bond to one counts as another species, and so as another step. Whether such a layer would form, or last at a process's temperature, isn't tested here. Each reactant and product is at its lowest found, in a cell of its own with the whole layer. But TaBr5* was sought by landing the free molecule, so a lower form may lie behind a barrier. A path may pass through such a form, and the values still count from the given one.", "the_layer_alone_in_rev-vdW-DF2": {"copies_by_their_bonds": {"Br to 2 Al": 8, "Br to 2 Al and 1 Ta": 1, "Br to 1 Al": 1}, "it_rebuilds_the_face": "It moves atoms of the slab by up to about 1.6 Å."}, "search": "The learned potential PET-MAD began 36 scans and 80 guesses with the bonds half made, tried tops in 112 further arrangements of the spectators, and refined the lowest. DFT tried 3 of its lowest paths, and a lower one may exist. Moves between sites, of the spectators too, are taken to be faster than the step.", "known_errors": ["Against 15 barriers of small molecules on Ru, Rh, Ir and NiAl, derived from measurements (three are those of functionals that match molecular beams, one of them RPBE), the mean absolute error was 0.41 eV (46% of the mean size) in rev-vdW-DF2, 0.50 (55%) in r²SCAN+rVV10, 0.35 (39%) in optB88-vdW and 0.16 (18%) in RPBE. On average rev-vdW-DF2 put the 7 from the gas 0.56 eV (77%) too low, the 5 splittings on the surface 0.29 eV (31%) too low and the 3 recombinations 0.28 eV (22%) too high. In rev-vdW-DF2, 29 differences between them of over 0.2 eV (0.87 on average) were 58% off, and 86% had the right sign. So rev-vdW-DF2 missed our pass mark (0.2 eV and 25%, with differences under 50% off and 85% right in sign). RPBE met it. Trends between faces are barely tested. No measured case had a halogen, a precursor or a large ligand, or was on Mo or a silicide.", "In all 26 whole reactions that were checked against tabulated enthalpies (of metal halides, carbonyls and RuO₄), all four methods put the way from the gaseous precursor to the film too far uphill, by a mean 1.6 to 1.9 eV a molecule (47% to 57% of the mean size). Their spread doesn't show this error, and how it's shared among the steps is unknown.", "That check is of clean faces. Among spectators only two values were checked, water's binding among O on Ru and CO's barrier to burning among O on Rh (with 0.44 of a layer, against the measured 0.5), and the mean absolute error was 0.18 eV (20% of the mean size) in rev-vdW-DF2, 0.33 (37%) in r²SCAN+rVV10, 0.18 (21%) in optB88-vdW and 0.27 (30%) in RPBE. These are too few for a pass.", "A lower arrangement may exist. A fragment that is no step's reactant has seldom had such a start.", "Of 161 random states and tops on covered faces, a search twice as long from another seed found one lower by over 0.1 eV for 29 (18%), by 1.12 eV at most, and only a higher one for 25. It found one for 1 of the 2 that had none.", "In 14 random cases with no spin in the narrower cells, VASP's r²SCAN+rVV10 gave the saddles' heights over their two ends within 0.008 eV of this program's on average (1.0% of their mean size), and 0.04 eV at worst."], "outcome": "On the lowest proposed path DFT couldn't converge this step's saddle, so the barrier is only an estimate, which may be too high or too low. The top is no stationary point: DFT relaxed it with its reacting coordinates held where PET-MAD's path was highest, and with springs on any other bond within the adsorbate that was about to part. Its distances from the slab were held too, as a first relaxation slid away from that point or was otherwise unsound. ", "top_above_the_reactants_eV": {"clean": {"rev-vdW-DF2": 0.13, "r²SCAN+rVV10": 0.24, "optB88-vdW": 0.16, "RPBE": 0.19}}, "top_above_the_free_molecule_eV": {"clean": {"rev-vdW-DF2": -2.23, "r²SCAN+rVV10": -2.4, "optB88-vdW": -2.21, "RPBE": -0.73}}, "in_rev-vdW-DF2": {"apart": {"TaBr5*": "it lies clear of the slab", "Br*": "Br to 2 Al"}, "at_the_top": {"bonds_to_the_slab_Å": {"Br4–Al(s)": [2.45, 2.63]}, "own_bonds_Å": {"Ta1–Br2": 2.39, "Ta1–Br3": 2.39, "Ta1–Br5": 2.4, "Ta1–Br6": 2.4}, "bader_charge_e": -0.5, "bader_charges_e": {"Ta1": 1.9, "Br2": -0.4, "Br3": -0.4, "Br4": -0.77, "Br5": -0.43, "Br6": -0.41}, "work_function_eV": {"the_layer_alone": 5.25, "with_it": 4.35}, "moment_of_the_cell_μB": 0.67, "wavenumbers_cm-1": "11i 8i 9 20 22 27 54 58 65 68 73 73 90 158 237 283 287 288", "to_the_nearest_spectators_Å": ["Br2–Br(l) 3.52", "Br3–Br(l) 3.53", "Br4–Br(l) 3.65"], "structure_Å": "Ta1 0.00 0.00 5.14; Br2 -0.81 -2.07 4.26; Br3 -1.38 1.78 4.34; Br4 2.05 1.87 1.24; Br5 -0.18 -0.10 7.53; Br6 2.31 0.33 4.57; Al(s) 3.13 2.04 -0.95; Al(s) 0.38 2.19 -0.77; Br(l) -1.07 -3.46 1.04; Br(l) -1.30 3.09 1.06; Br(l) -0.95 -0.15 0.71"}}, "notes": ["TaBr5* is bound differently on the clean face (Ta to 4 Al and 1 Ta; Br to 1 Al (×4)), so the two faces' values are of unlike states.", "The two faces' tops are bound in unlike ways, so their difference includes a change of path.", "In RPBE the reactant lies above the free molecule at this structure, so barriers and rates from that state mean little there."], "doubts": ["Some of these results are doubtful; see the notes after them."], "notes_on_the_results": {"doubts": ["TaBr5*, with the layer, moves an atom of the slab by about 1.6 Å, so it doesn't simply lie on the face as that was cut.", "Br*, with the layer, moves an atom of the slab by about 1.41 Å, so it doesn't simply lie on the face as that was cut.", "The top, with the layer, moves an atom of the slab by about 1.6 Å, so it doesn't simply lie on the face as that was cut.", "The clean face's top had the program's warning on its electronic state: unconfirmed state."]}, "run_times": ["a search for a fragment's layers with the learned potential PET-MAD (100 atoms): 2,437 s on 16 vCPUs (AMD EPYC).", "anneals by molecular dynamics, and relaxations with a learned potential, and not DFT (94 atoms): 85 s on one shared H100.", "relaxations with a learned potential, and not DFT (94 atoms): 1 s on one shared H100.", "rev-vdW-DF2 relaxation of a slab in our DFT code, 5 runs (94 atoms): 61 to 172 s each on 16 vCPUs (AMD EPYC).", "rev-vdW-DF2 single point on a slab in our DFT code, with a search for lower electronic states, 4 runs (94 to 100 atoms): 63 to 433 s each on 16 vCPUs (AMD EPYC, Intel Xeon).", "a search for a fragment's poses with the learned potential PET-MAD (90 atoms): 463 s on 16 vCPUs (AMD EPYC).", "a search for a step's saddles with the learned potential PET-MAD, 2 runs (90 to 100 atoms): 709 to 2,153 s each on 16 vCPUs (AMD EPYC, Intel Xeon).", "a search for a fragment's poses among spectators with the learned potential PET-MAD (100 atoms): 950 s on 16 vCPUs (AMD EPYC).", "rev-vdW-DF2 search for a saddle and its ends in our DFT code, with the learned potential PET-MAD choosing the steps (100 atoms): 3,167 s on 16 vCPUs (AMD EPYC).", "r²SCAN+rVV10 single point on a slab in our DFT code, with a search for lower electronic states, 2 runs (94 to 100 atoms): 181 to 1,498 s each on 16 vCPUs (AMD EPYC, Intel Xeon).", "optB88-vdW single point on a slab in our DFT code, with a search for lower electronic states, 2 runs (94 to 100 atoms): 72 to 239 s each on 16 vCPUs (AMD EPYC, Intel Xeon).", "RPBE single point on a slab in our DFT code, with a search for lower electronic states, 2 runs (94 to 100 atoms): 60 to 211 s each on 16 vCPUs (AMD EPYC).", "rev-vdW-DF2 relaxation of a held top in our DFT code, with the learned potential PET-MAD choosing the steps (100 atoms): 160 s on 16 vCPUs (AMD EPYC).", "rev-vdW-DF2 force constants of an adsorbate by finite differences in our DFT code (100 atoms): 1,103 s on 16 vCPUs (AMD EPYC)."]}